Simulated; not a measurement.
{"film": "amorphous Zr₂Al₂O₇", "guest": "Nb", "method": "Plane-wave PAW DFT in our DFT code, at Γ, in fixed periodic cells with one added atom of the guest. Many starts were proposed by a learned potential, and r²SCAN found every structure here, with a cutoff of 330 eV, coarse grids and a held total spin. Energies are single points at those structures, with a free spin and the program's search for lower electronic states, in r²SCAN, r²SCAN+rVV10 and PBEsol at 570 eV, and in HSE06 and DD-PBE0 at 510 eV. (The cutoffs are smooth, and the program's warnings quote their upper ends, 10% higher.) Another method may prefer another site, spin or path than r²SCAN's. DD-PBE0 is PBE0 with 1/ε∞ of exact exchange, here 0.26. A full shell with a wide gap was tested for a magnetic state only in r²SCAN. There is no spin–orbit coupling, and no thermal or zero-point term. A cell's highest filled and lowest empty Kohn–Sham levels are given where they lie at the guest, shifted for its images, which can put them outside the gap.", "cells": "The film is modelled by 6 periodic cells, with no surface, which were chosen from 8 for a low energy and a wide gap. First the learned potential PET-MAD-S 1.6 quenched them from the melt at a median rate of about 60 K/ps, with springs to keep hot anions from pairing. r²SCAN, in an earlier build of our DFT code, then aged each by keeping whichever of over 100 local disturbances lowered it, and r²SCAN+rVV10 relaxed it to zero stress. This record uses 2 of them.", "check_against_measurements": "We found no measured energy of solution or charge level to check these against. Ten ions' bonds in silica, two silicate glasses and As₂Se₃ were a mean of 3.7% from those in X-ray absorption, and mostly too long, which missed our mark of 3%. The measured ions have compensating charges nearby, which these lack, and six are in a glass of another composition.", "known_errors": "Cells scatter by a median 0.14 eV, and in 10 trials another seed's first search moved the stablest energy by a mean of 0.15 eV (each about 6% of a typical one), and at worst by 0.65 eV. In cells four times as large, 9 energies at charge +1 moved by a mean of 0.02 eV (about 1%), 16 at +2 by 0.10 eV (2%), and 10 at higher charges by 0.25 eV (5%), and at worst by 0.53 eV. About a tenth of charged sites have a potential that is centred away from the guest, and can be further off. VASP's r²SCAN, at the same structures, differed from 21 energies of solution by a mean of 0.04 eV (1.5%). A search twice as hard found a site over 0.1 eV lower for 16 of 81 charges, and ended that much higher for 3. Real films have rarer and deeper sites, and other defects, than a few small cells do, and their density may differ.", "film_alone": {"atoms_in_a_cell": {"Al": 20, "O": 70, "Zr": 20}, "density_g_per_cm3": 4.74, "r²SCAN_permittivity_at_Γ_as_a_median_of_three_cells": {"static": 15.85, "optical": 3.91}, "gap_at_Γ_eV": {"r²SCAN": 4.27, "r²SCAN+rVV10": 4.26, "PBEsol": 3.74, "HSE06": 5.4, "DD-PBE0": 6.26}}, "definitions": "An energy of solution is that of moving one atom from its own crystal (bcc Nb, relaxed in each semilocal method on a dense mesh), or from the vacuum, to the lowest site found in a cell. Any electrons go to or from the middle of that method's gap. A real contact sets another Fermi level, and each eV higher adds the charge × 1 eV, so a negative energy needn't mean that the metal dissolves. A charge is the whole cell's, and needn't be the guest's oxidation state. Its images are corrected by Kumagai and Oba's scheme. Charges from 0 to +5 were tried. A learned potential relaxed over 100 starts in a cell, in its voids and its bonds, and at each charge r²SCAN relaxed the lowest few and some others. In cell 1 r²SCAN also started from low sites found there for Hf and Ni. In cell 2 r²SCAN also started from low sites found there for Mn, Sn, Ti and Ta. The guest replaces no atom, so a slow reaction with the film could end lower. A charge has values only if r²SCAN leaves no loose electron, hole or spin in the film in at least half of the cells, though the film's own bonds may take up or give a pair of electrons. A level under 0 or over the gap lies in a band. Two of the film's atoms count as bonded up to 0.33 Å over their covalent radii's sum, unless both are Si, Ge, B or P and they share two or more N, O or C neighbours. A bond is listed as broken or made only if their distance also changes by over 0.5 Å, and a metal's contacts with metals, Si or Ge aren't listed.", "stablest_charge_at_mid-gap": {"r²SCAN": "+5", "r²SCAN+rVV10": "+5", "PBEsol": "+5", "HSE06": "+5", "DD-PBE0": "+5"}, "its_mean_energy_of_solution_eV": {"from_its_crystal": {"r²SCAN": -2.08, "r²SCAN+rVV10": -2.24, "PBEsol": -1.87}, "from_the_free_atom": {"r²SCAN": -8.5, "r²SCAN+rVV10": -9.0, "PBEsol": -9.57, "HSE06": -9.24, "DD-PBE0": -9.33}}, "references'_moments_μB": {"the_free_atom": 5.0}, "mean_charge_levels_over_the_valence_edge_eV": {"r²SCAN": {"+5/+4": 2.25, "+4/+3": 2.92, "+3/+1": 3.18, "+1/0": 3.65}, "r²SCAN+rVV10": {"+5/+4": 2.24, "+4/+3": 2.91, "+3/+1": 3.15, "+1/0": 3.63}, "PBEsol": {"+5/+4": 2.14, "+4/+1": 2.7, "+1/0": 3.32}, "HSE06": {"+5/+4": 2.91, "+4/+3": 3.67, "+3/+1": 4.06, "+1/0": 4.5}, "DD-PBE0": {"+5/+4": 3.34, "+4/+3": 4.12, "+3/+1": 4.54, "+1/0": 4.97}}, "methods_agree_on": {"the_stablest_charge": true, "the_sign_from_its_crystal": true, "the_sign_from_the_free_atom": true}, "by_charge": {"0": {"mean_from_its_crystal_eV": {"r²SCAN": 2.41, "r²SCAN+rVV10": 2.21, "PBEsol": 2.35}, "mean_from_the_free_atom_eV": {"r²SCAN": -4.01, "r²SCAN+rVV10": -4.55, "PBEsol": -5.35, "HSE06": -3.51, "DD-PBE0": -3.47}, "r²SCAN_lowest_sites": {"cell 1": {"from_its_crystal_eV": 2.49, "film's_bonds_changed": {"broken": {"Zr–O": 3}, "made": {"Al–O": 1, "Zr–O": 3}}, "neighbours_Å": "O 2.05, O 2.13, O 2.17, O 2.19, O 2.25, O 2.29, Zr 2.62", "guest's_Bader_charge_e": 1.4, "cell's_moment_μB": 1.0, "guest's_Hirshfeld_moment_μB": 0.6, "highest_filled_level": {"over_the_film's_valence_edge_eV": 3.33, "share_on_the_guest": 0.41}, "atoms_within_3.6_Å_of_the_guest_xyz": "O 1.15 -1.70 0.10; O -0.16 1.20 -1.75; O -0.25 -0.15 2.15; O -0.90 -1.32 -1.50; O -1.69 1.46 0.31; O 0.81 2.04 0.65; Zr 2.02 1.14 -1.21; Al -2.99 0.03 0.14; Zr 1.17 -1.85 -2.07; Al -1.35 0.11 -2.69; Zr -0.55 3.03 -0.87; Zr -1.42 1.75 2.37; Zr -1.69 -1.84 2.12; Al 1.11 -0.87 3.00; O -2.77 0.01 2.01; O 3.40 -0.34 -0.40; O -2.96 -1.85 0.36; O -3.09 0.17 -1.70; O 2.31 0.45 2.66"}, "cell 2": {"from_its_crystal_eV": 2.33, "film's_bonds_changed": {"broken": {"Al–O": 14, "Zr–O": 22}, "made": {"Al–O": 17, "Zr–O": 20}}, "neighbours_Å": "O 2.01, O 2.09, O 2.10, O 2.11, O 2.15", "guest's_Bader_charge_e": 2.09, "cell's_moment_μB": 1.0, "guest's_Hirshfeld_moment_μB": 1.4, "atoms_within_3.6_Å_of_the_guest_xyz": "O 1.53 -0.50 -1.21; O -0.78 -1.65 1.03; O 1.66 0.59 1.15; O -0.50 2.05 0.11; O -2.10 0.08 -0.49; Al -2.26 1.86 -0.33; O -2.04 0.16 2.32; Zr 3.04 -0.66 0.31; Zr -0.56 -1.06 3.10; O -0.54 -1.10 -3.12; Al 0.36 3.23 -0.94; O 1.09 2.40 -2.23; Zr -3.09 -1.28 0.99"}}}, "+1": {"mean_from_its_crystal_eV": {"r²SCAN": 0.9, "r²SCAN+rVV10": 0.7, "PBEsol": 0.9}, "mean_from_the_free_atom_eV": {"r²SCAN": -5.52, "r²SCAN+rVV10": -6.06, "PBEsol": -6.81, "HSE06": -5.32, "DD-PBE0": -5.32}, "r²SCAN_lowest_sites": {"cell 1": {"from_its_crystal_eV": 1.15, "charge_correction_in_that_eV": 0.13, "film's_bonds_changed": {"broken": {"Zr–O": 3}, "made": {"Al–O": 1, "Zr–O": 2}}, "neighbours_Å": "O 1.96, O 2.08, O 2.16, O 2.17, O 2.20, O 2.25, Zr 2.63", "guest's_Bader_charge_e": 1.71, "cell's_moment_μB": 0, "highest_filled_level": {"over_the_film's_valence_edge_eV": 2.65, "share_on_the_guest": 0.3}, "lowest_empty_level": {"over_the_film's_valence_edge_eV": 3.65, "share_on_the_guest": 0.32}, "atoms_within_3.6_Å_of_the_guest_xyz": "O 1.03 -1.65 0.20; O -0.19 1.19 -1.70; O -0.97 -1.29 -1.44; O -0.34 -0.20 2.13; O 0.75 1.97 0.62; O -1.74 1.39 0.32; Zr 1.99 1.18 -1.26; Zr 1.08 -1.85 -2.05; Al -1.43 0.11 -2.67; Al -3.08 0.03 0.17; Zr -0.62 3.05 -0.87; Al 1.01 -0.91 3.01; Zr -1.52 1.72 2.39; O 3.30 -0.33 -0.35; Zr -1.80 -1.86 2.18; O 2.22 0.41 2.64; O -2.97 -1.83 0.37; O -2.86 -0.02 2.04; O 0.07 -0.52 -3.55; O -3.17 0.16 -1.68"}, "cell 2": {"from_its_crystal_eV": 0.65, "charge_correction_in_that_eV": 0.03, "film's_bonds_changed": {"broken": {"Al–O": 14, "Zr–O": 21}, "made": {"Al–O": 17, "Zr–O": 20}}, "neighbours_Å": "O 2.02, O 2.09, O 2.10, O 2.10, O 2.16", "guest's_Bader_charge_e": 2.11, "cell's_moment_μB": 2.0, "guest's_Hirshfeld_moment_μB": 1.38, "highest_filled_level": {"over_the_film's_valence_edge_eV": 2.86, "share_on_the_guest": 0.52}, "atoms_within_3.6_Å_of_the_guest_xyz": "O 1.51 -0.56 -1.21; O -0.80 -1.65 0.99; O -0.52 2.03 0.15; O 1.67 0.63 1.11; O -2.09 0.06 -0.53; Al -2.27 1.83 -0.30; O -2.02 0.24 2.26; Zr 3.02 -0.68 0.29; Zr -0.59 -1.05 3.06; Al 0.23 3.23 -0.97; O -0.58 -1.15 -3.14; O 1.00 2.37 -2.21; Zr -3.07 -1.30 0.95"}}}, "+2": {"mean_from_its_crystal_eV": {"r²SCAN": -0.07, "r²SCAN+rVV10": -0.26, "PBEsol": 0.08}, "mean_from_the_free_atom_eV": {"r²SCAN": -6.49, "r²SCAN+rVV10": -7.02, "PBEsol": -7.63, "HSE06": -6.55, "DD-PBE0": -6.58}, "r²SCAN_lowest_sites": {"cell 1": {"from_its_crystal_eV": 0.4, "charge_correction_in_that_eV": 0.46, "film's_bonds_changed": {"broken": {"Zr–O": 4}, "made": {"Al–O": 1, "Zr–O": 2}}, "neighbours_Å": "O 1.94, O 2.08, O 2.13, O 2.14, O 2.15, O 2.23, Zr 2.71", "guest's_Bader_charge_e": 1.91, "cell's_moment_μB": 1.0, "guest's_Hirshfeld_moment_μB": 0.42, "highest_filled_level": {"over_the_film's_valence_edge_eV": 2.14, "share_on_the_guest": 0.37}, "atoms_within_3.6_Å_of_the_guest_xyz": "O 1.04 -1.63 0.12; O -0.16 1.16 -1.71; O -0.33 -0.20 2.10; O -0.93 -1.28 -1.44; O 0.86 1.89 0.55; O -1.70 1.40 0.34; Zr 2.05 1.26 -1.24; Al -1.43 0.10 -2.67; Zr 1.08 -1.91 -2.13; Al -3.07 0.05 0.18; Zr -0.61 3.04 -0.90; Al 1.01 -0.91 3.02; O 3.31 -0.28 -0.30; Zr -1.54 1.72 2.43; Zr -1.82 -1.87 2.20; O -2.90 -1.79 0.36; O 2.22 0.40 2.66; O -2.86 -0.01 2.06; O -3.16 0.17 -1.67"}, "cell 2": {"from_its_crystal_eV": -0.55, "charge_correction_in_that_eV": 0.16, "film's_bonds_changed": {"broken": {"Al–O": 13, "Zr–O": 21}, "made": {"Al–O": 17, "Zr–O": 19}}, "neighbours_Å": "O 2.02, O 2.08, O 2.09, O 2.10, O 2.15", "guest's_Bader_charge_e": 2.13, "cell's_moment_μB": 1.0, "guest's_Hirshfeld_moment_μB": 1.36, "atoms_within_3.6_Å_of_the_guest_xyz": "O 1.52 -0.56 -1.20; O -0.79 -1.64 1.02; O -0.55 2.01 0.24; O 1.65 0.58 1.16; O -2.09 0.04 -0.52; Al -2.29 1.80 -0.24; Zr 2.99 -0.71 0.31; O -2.06 0.13 2.33; Zr -0.57 -1.06 3.09; O 0.92 2.37 -2.15; O -0.61 -1.17 -3.09; Al 0.15 3.24 -0.91; Zr -3.06 -1.31 0.91"}}}, "+3": {"mean_from_its_crystal_eV": {"r²SCAN": -1.19, "r²SCAN+rVV10": -1.35, "PBEsol": -0.74}, "mean_from_the_free_atom_eV": {"r²SCAN": -7.61, "r²SCAN+rVV10": -8.11, "PBEsol": -8.44, "HSE06": -8.05, "DD-PBE0": -8.13}, "r²SCAN_lowest_sites": {"cell 1": {"from_its_crystal_eV": -0.44, "charge_correction_in_that_eV": 0.55, "film's_bonds_changed": {"broken": {"Al–O": 6, "Zr–O": 11}, "made": {"Al–O": 11, "Zr–O": 10}}, "neighbours_Å": "O 2.06, O 2.11, O 2.17, O 2.17, O 2.22, O 2.31, O 2.66", "guest's_Bader_charge_e": 2.1, "cell's_moment_μB": 2.0, "guest's_Hirshfeld_moment_μB": 1.4, "highest_filled_level": {"over_the_film's_valence_edge_eV": 2.72, "share_on_the_guest": 0.66}, "atoms_within_3.6_Å_of_the_guest_xyz": "O 0.23 -0.32 2.02; O 0.62 1.19 -1.63; O -1.69 -1.30 0.42; O 0.62 -1.33 -1.60; O 2.17 -0.18 0.40; O -1.03 1.82 0.96; O -1.72 -0.24 -2.02; Al -0.09 -0.17 -2.85; Al -2.24 2.09 -0.23; Al -2.30 -1.77 -1.27; Zr -1.15 -1.80 2.41; Zr 2.47 -1.97 -0.77; Zr 2.05 -1.13 2.45; O -3.43 0.84 -0.14; Al 3.27 1.29 0.57"}, "cell 2": {"from_its_crystal_eV": -1.93, "charge_correction_in_that_eV": 0.46, "film's_bonds_changed": {"broken": {"Al–O": 13, "Zr–O": 21}, "made": {"Al–O": 17, "Zr–O": 19}}, "neighbours_Å": "O 2.01, O 2.08, O 2.10, O 2.10, O 2.15", "guest's_Bader_charge_e": 2.14, "cell's_moment_μB": 2.0, "guest's_Hirshfeld_moment_μB": 1.36, "highest_filled_level": {"over_the_film's_valence_edge_eV": 2.56, "share_on_the_guest": 0.56}, "atoms_within_3.6_Å_of_the_guest_xyz": "O 1.53 -0.57 -1.18; O -0.76 -1.64 1.03; O -0.57 2.00 0.28; O 1.63 0.55 1.20; O -2.10 0.03 -0.49; Al -2.31 1.80 -0.21; Zr 2.97 -0.73 0.34; O -2.15 -0.06 2.44; O 0.89 2.35 -2.10; O -0.64 -1.18 -3.04; Al 0.14 3.23 -0.85; Zr -0.54 -1.10 3.14; Zr -3.08 -1.31 0.86"}}}, "+4": {"mean_from_its_crystal_eV": {"r²SCAN": -1.97, "r²SCAN+rVV10": -2.12, "PBEsol": -1.6}, "mean_from_the_free_atom_eV": {"r²SCAN": -8.39, "r²SCAN+rVV10": -8.89, "PBEsol": -9.3, "HSE06": -9.02, "DD-PBE0": -9.12}, "r²SCAN_lowest_sites": {"cell 1": {"from_its_crystal_eV": -1.21, "charge_correction_in_that_eV": 1.09, "film's_bonds_changed": {"broken": {"Al–O": 6, "Zr–O": 11}, "made": {"Al–O": 11, "Zr–O": 11}}, "neighbours_Å": "O 1.98, O 2.04, O 2.05, O 2.15, O 2.19, O 2.19, O 2.65", "guest's_Bader_charge_e": 2.5, "cell's_moment_μB": 1.0, "guest's_Hirshfeld_moment_μB": 0.71, "highest_filled_level": {"over_the_film's_valence_edge_eV": 1.87, "share_on_the_guest": 0.6}, "lowest_empty_level": {"over_the_film's_valence_edge_eV": 2.96, "share_on_the_guest": 0.61}, "atoms_within_3.6_Å_of_the_guest_xyz": "O -1.44 -1.32 0.34; O 0.28 -0.35 1.99; O 0.64 1.14 -1.58; O 0.62 -1.36 -1.54; O 2.15 -0.20 0.36; O -0.99 1.71 0.94; O -1.70 -0.25 -2.02; Al -0.08 -0.20 -2.83; Al -2.24 2.03 -0.23; Al -2.26 -1.79 -1.28; Zr -1.11 -1.84 2.43; Zr 2.52 -2.01 -0.77; Zr 2.10 -1.15 2.49; O -3.44 0.80 -0.09; Al 3.28 1.25 0.56"}, "cell 2": {"from_its_crystal_eV": -2.73, "charge_correction_in_that_eV": 0.95, "film's_bonds_changed": {"broken": {"Al–O": 13, "Zr–O": 21}, "made": {"Al–O": 17, "Zr–O": 19}}, "neighbours_Å": "O 1.97, O 1.98, O 2.01, O 2.02, O 2.10", "guest's_Bader_charge_e": 2.49, "cell's_moment_μB": 1.0, "guest's_Hirshfeld_moment_μB": 0.72, "highest_filled_level": {"over_the_film's_valence_edge_eV": 1.88, "share_on_the_guest": 0.61}, "lowest_empty_level": {"over_the_film's_valence_edge_eV": 2.97, "share_on_the_guest": 0.57}, "atoms_within_3.6_Å_of_the_guest_xyz": "O -0.61 -1.61 0.96; O 1.47 -0.68 -1.13; O -0.55 1.92 0.19; O 1.62 0.44 1.13; O -2.03 0.00 -0.55; Al -2.32 1.76 -0.29; Zr 3.08 -0.76 0.25; O -2.11 -0.14 2.37; O 0.91 2.32 -2.14; Al 0.15 3.21 -0.91; Zr -0.50 -1.14 3.12; O -0.63 -1.21 -3.08; Zr -3.07 -1.33 0.79"}}}, "+5": {"mean_from_its_crystal_eV": {"r²SCAN": -2.08, "r²SCAN+rVV10": -2.24, "PBEsol": -1.87}, "mean_from_the_free_atom_eV": {"r²SCAN": -8.5, "r²SCAN+rVV10": -9.0, "PBEsol": -9.57, "HSE06": -9.24, "DD-PBE0": -9.33}, "r²SCAN_lowest_sites": {"cell 1": {"from_its_crystal_eV": -1.2, "charge_correction_in_that_eV": 1.94, "film's_bonds_changed": {"broken": {"Al–O": 6, "Zr–O": 12}, "made": {"Al–O": 11, "Zr–O": 9}}, "neighbours_Å": "O 1.94, O 1.94, O 1.99, O 2.05, O 2.10, O 2.11, O 2.85", "guest's_Bader_charge_e": 2.86, "cell's_moment_μB": 0, "lowest_empty_level": {"over_the_film's_valence_edge_eV": 2.43, "share_on_the_guest": 0.58}, "atoms_within_3.6_Å_of_the_guest_xyz": "O 0.22 -0.32 1.90; O -1.41 -1.30 0.24; O 0.43 1.16 -1.56; O 2.01 -0.28 0.27; O 0.49 -1.34 -1.54; O -1.11 1.62 0.77; O -1.88 -0.26 -2.12; Al -0.24 -0.21 -2.88; Al -2.40 1.97 -0.36; Zr -1.23 -1.86 2.37; Al -2.35 -1.80 -1.36; Zr 2.45 -2.08 -0.88; O 2.00 2.67 0.75; Zr 2.06 -1.21 2.46; Al 3.17 1.22 0.50; Al -1.21 2.24 2.51"}, "cell 2": {"from_its_crystal_eV": -2.97, "charge_correction_in_that_eV": 1.62, "film's_bonds_changed": {"broken": {"Al–O": 13, "Zr–O": 22}, "made": {"Al–O": 16, "Zr–O": 19}}, "neighbours_Å": "O 1.84, O 1.92, O 1.94, O 1.99, O 2.03", "guest's_Bader_charge_e": 2.85, "cell's_moment_μB": 0, "lowest_empty_level": {"over_the_film's_valence_edge_eV": 2.57, "share_on_the_guest": 0.54}, "atoms_within_3.6_Å_of_the_guest_xyz": "O -0.37 -1.44 1.09; O 1.38 -0.67 -1.15; O 1.50 0.46 1.14; O -0.65 1.86 0.33; O -1.99 -0.10 -0.42; Al -2.41 1.64 -0.19; O 0.71 2.23 -2.01; Zr 2.97 -0.84 0.32; Al -0.07 3.19 -0.82; O -0.72 -1.27 -3.00; O -2.25 -0.32 2.45; Zr -0.59 -1.21 3.24"}}}}, "doubts": ["Some of these results are doubtful; see the notes after them."], "notes_on_the_results": {"doubts": ["At charge 0 in cell 2, in r²SCAN, r²SCAN+rVV10, PBEsol, HSE06 and DD-PBE0, an electron lies in the film, away from the guest.", "At charge 0 in cell 2, the film ends 0.70 eV lower in r²SCAN once the guest is taken out again, and that gain isn't counted.", "At charge +1 in cell 2, in r²SCAN, r²SCAN+rVV10, PBEsol, HSE06 and DD-PBE0, an electron lies in the film, away from the guest.", "At charge +1 in cell 2, the film ends 0.70 eV lower in r²SCAN once the guest is taken out again, and that gain isn't counted.", "At charge +2 in cell 2, in r²SCAN, r²SCAN+rVV10, PBEsol, HSE06 and DD-PBE0, an electron lies in the film, away from the guest.", "At charge +2 in cell 2, the film ends 0.70 eV lower in r²SCAN once the guest is taken out again, and that gain isn't counted.", "At charge +3 in cell 2, the film ends 0.70 eV lower in r²SCAN once the guest is taken out again, and that gain isn't counted.", "At charge +4 in cell 2, the film ends 0.70 eV lower in r²SCAN once the guest is taken out again, and that gain isn't counted.", "At charge +5 in cell 2, the film ends 0.70 eV lower in r²SCAN once the guest is taken out again, and that gain isn't counted."]}, "run_times": ["the guest's starting places, by geometry alone, 2 runs: 5 to 7 s each on 4 vCPUs (AMD EPYC 9755).", "relaxations with a learned potential, and not DFT, 24 runs (111 atoms): 3 to 18 s each on one shared H100.", "relaxations at each charge, in r²SCAN at the searches' cutoff, in our DFT code, 2 runs (111 atoms): 228 to 291 s each on one H100.", "relaxations at each charge, in r²SCAN at the searches' cutoff, in our DFT code, 14 runs (111 atoms): 158 to 3,033 s each on 4 vCPUs (AMD EPYC, AMD EPYC 9755).", "relaxations of the film with the guest taken out, in r²SCAN at the searches' cutoff, in our DFT code, 9 runs (110 atoms): 219 to 2,129 s each on 4 vCPUs (AMD EPYC 9755).", "single points in r²SCAN, with the search for lower states, in our DFT code, 9 runs (110 atoms): 144 to 552 s each on 8 vCPUs (AMD EPYC 9755).", "single points in r²SCAN, then r²SCAN+rVV10, then PBEsol, with the search for lower states, in our DFT code, 14 runs (110 to 111 atoms): 90 to 513 s each on 8 vCPUs (AMD EPYC, AMD EPYC 9755, AMD EPYC 9845).", "single points in HSE06, then DD-PBE0, with the search for lower states, in our DFT code, 2 runs (110 atoms): 14 to 20 s each on one H200.", "single points in HSE06, then DD-PBE0, with the search for lower states, in our DFT code, 12 runs (111 atoms): 17 to 48 s each on one H100.", "the free atom in r²SCAN, in our DFT code (1 atoms): 62 s on 8 vCPUs (AMD EPYC).", "the free atom in r²SCAN+rVV10, in our DFT code (1 atoms): 88 s on 8 vCPUs (AMD EPYC).", "the free atom in PBEsol, in our DFT code (1 atoms): 135 s on 8 vCPUs (AMD EPYC).", "the free atom in HSE06, in our DFT code (1 atoms): 79 s on 8 vCPUs (AMD EPYC).", "the free atom in DD-PBE0, in our DFT code (1 atoms): 138 s on 8 vCPUs (AMD EPYC 9755).", "the guest's own crystal, relaxed in r²SCAN, in our DFT code (1 atoms): 11 s on 8 vCPUs (AMD EPYC).", "the guest's own crystal, relaxed in r²SCAN+rVV10, in our DFT code (1 atoms): 13 s on 8 vCPUs (AMD EPYC).", "the guest's own crystal, relaxed in PBEsol, in our DFT code (1 atoms): 10 s on 8 vCPUs (AMD EPYC)."]}